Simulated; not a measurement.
{"formula": "CdGaON", "space_group": "Pca2_1", "property": "phonon spectrum", "method": {"name": "harmonic phonons by finite displacements in r²SCAN", "program": "The DFT code for the forces and phonopy 4.13 for the interpolation, with our own scripts for the force constants and sums", "known_error": "In our tests of r²SCAN on insulators without moments, the highest optical frequency at Γ, without any longitudinal shift, was typically 1.3% from the measured one (91 crystals) and the entropy at 298 K 1.2% (62), with nine in ten within about 6 and 4%, but one soft polar mode was 30% too low."}, "notes": ["The force constants are from frozen waves at 8 distinct wavevectors, on a superlattice that is at least 10 Å across.", "The LO–TO splitting is from Born charges and ε∞ found by perturbation theory with r²SCAN.", "The optical frequencies at Γ are without the shift of the longitudinal modes.", "The sums over the modes are given whether or not the crystal survives to each temperature, and leave out anharmonicity and thermal expansion.", "An instability between the calculated wavevectors could be missed, as could a weak one to a uniform strain.", "The Debye temperature is that of a Debye spectrum with the same mean frequency, and can lie far from the usual one, which rests on the sound waves.", "The dispersion's lines are in the reciprocal axes of the conventional cell, and run from Γ up to the wave that doubles the primitive cell. A point with * is interpolated, which is least sure for the lowest branches, and can make a real mode imaginary. At ζ = 0 the longitudinal modes have their shift for that direction.", "Wavevectors q are in the reciprocal axes of the conventional cell.", "The remaining notes are on the crystal's structure and ground state.", "The gap of an oxide of Zn, Cd, In or tetravalent Sn in r²SCAN is often half the real one."], "structure": {"cell": {"a": 5.803, "b": 6.92, "c": 5.347}, "sites": [["Cd", "4a", 0.0711, 0.1448, 0], ["Ga", "4a", 0.0909, 0.6051, 0.0097], ["O", "4a", 0.0479, 0.1516, 0.4268], ["N", "4a", 0.1042, 0.5937, 0.3694]], "relaxed_in": "r²SCAN", "starting_structure": "a calculated one from the Open Quantum Materials Database"}, "values": {"has_imaginary_modes": false, "highest_frequency_cm-1": 704, "optical_frequencies_at_gamma_cm-1": [73, 82, 84, 92, 100, 105, 111, 127, 128, 132, 135, 183, 197, 204, 213, 221, 223, 229, 276, 284, 297, 306, 322, 327, 349, 373, 373, 399, 418, 472, 478, 482, 491, 539, 550, 564, 570, 602, 605, 643, 649, 658, 680, 698, 700], "highest_longitudinal_frequency_at_gamma_cm-1": 704, "frequencies_at_zone_boundary_cm-1": {"q = (0, 1/2, 0)": [52, 57, 61, 62, 90, 95, 110, 123, 124, 131, 133, 135, 137, 142, 168, 189, 199, 205, 207, 213, 224, 267, 278, 292, 297, 329, 331, 352, 371, 378, 402, 421, 497, 506, 511, 531, 538, 556, 583, 600, 603, 605, 643, 656, 658, 679, 700, 701], "q = (0, 1/2, 1/2)": [61, 61, 75, 75, 83, 83, 99, 99, 124, 124, 135, 135, 160, 160, 172, 172, 201, 201, 202, 202, 247, 247, 298, 298, 324, 324, 339, 339, 375, 375, 416, 416, 511, 511, 530, 530, 538, 538, 551, 551, 626, 626, 627, 627, 696, 696, 698, 698], "q = (0, 0, 1/2)": [64, 64, 65, 65, 76, 76, 82, 82, 107, 107, 124, 124, 155, 155, 163, 163, 197, 197, 226, 226, 260, 260, 294, 294, 342, 342, 351, 351, 378, 378, 413, 413, 479, 479, 494, 494, 553, 553, 554, 554, 626, 626, 627, 627, 697, 697, 700, 700], "q = (1/2, 0, 0)": [64, 64, 69, 69, 73, 73, 99, 99, 112, 112, 120, 120, 154, 154, 172, 172, 202, 202, 231, 231, 253, 253, 282, 282, 309, 309, 349, 349, 392, 392, 407, 407, 484, 484, 495, 495, 547, 547, 554, 554, 620, 620, 662, 662, 680, 680, 701, 701], "q = (1/2, 1/2, 0)": [68, 68, 75, 75, 99, 99, 102, 102, 111, 111, 139, 139, 159, 159, 183, 183, 195, 195, 219, 219, 240, 240, 275, 275, 312, 312, 347, 347, 384, 384, 400, 400, 506, 506, 527, 527, 539, 539, 551, 551, 620, 620, 663, 663, 677, 677, 698, 698], "q = (1/2, 1/2, 1/2)": [68, 68, 68, 68, 93, 93, 93, 93, 130, 130, 130, 130, 163, 163, 163, 163, 211, 211, 211, 211, 270, 270, 270, 270, 329, 329, 329, 329, 396, 396, 396, 396, 523, 523, 523, 523, 544, 544, 544, 544, 627, 627, 627, 627, 698, 698, 698, 698], "q = (1/2, 0, 1/2)": [72, 72, 72, 72, 88, 88, 88, 88, 109, 109, 109, 109, 163, 163, 163, 163, 211, 211, 211, 211, 278, 278, 278, 278, 338, 338, 338, 338, 403, 403, 403, 403, 493, 493, 493, 493, 551, 551, 551, 551, 627, 627, 627, 627, 699, 699, 699, 699]}, "dispersion_cm-1": {"(ζ, 0, 0)": {"ζ = 0": [0, 0, 0, 73, 82, 84, 92, 100, 105, 111, 128, 128, 132, 137, 183, 197, 204, 213, 221, 223, 229, 276, 284, 297, 306, 322, 327, 362, 373, 399, 409, 418, 472, 482, 491, 501, 539, 550, 564, 570, 602, 643, 649, 658, 675, 680, 698, 704], "ζ = 1/4*": [36, 39, 65, 80, 84, 88, 94, 98, 108, 109, 120, 120, 127, 142, 181, 182, 204, 216, 224, 229, 238, 266, 281, 291, 306, 315, 338, 358, 382, 397, 406, 414, 475, 487, 492, 498, 542, 547, 560, 563, 607, 636, 649, 666, 679, 679, 699, 703], "ζ = 1/2": [64, 64, 69, 69, 73, 73, 99, 99, 112, 112, 120, 120, 154, 154, 172, 172, 202, 202, 231, 231, 253, 253, 282, 282, 309, 309, 349, 349, 392, 392, 407, 407, 484, 484, 495, 495, 547, 547, 554, 554, 620, 620, 662, 662, 680, 680, 701, 701]}, "(0, ζ, 0)": {"ζ = 0": [0, 0, 0, 73, 82, 84, 92, 100, 105, 111, 127, 128, 132, 135, 183, 199, 204, 214, 221, 223, 229, 276, 284, 297, 306, 322, 328, 349, 373, 373, 399, 427, 478, 482, 491, 539, 550, 563, 570, 600, 602, 605, 643, 655, 658, 680, 700, 701], "ζ = 1/4*": [30, 31, 71, 75, 80, 88, 92, 109, 112, 120, 128, 128, 139, 140, 185, 187, 204, 209, 214, 217, 228, 271, 281, 297, 298, 328, 328, 351, 372, 375, 401, 424, 489, 494, 495, 536, 546, 559, 578, 601, 603, 605, 643, 656, 658, 679, 700, 701], "ζ = 1/2": [52, 57, 61, 62, 90, 95, 110, 123, 124, 131, 133, 135, 137, 142, 168, 189, 199, 205, 207, 213, 224, 267, 278, 292, 297, 329, 331, 352, 371, 378, 402, 421, 497, 506, 511, 531, 538, 556, 583, 600, 603, 605, 643, 656, 658, 679, 700, 701]}, "(0, 0, ζ)": {"ζ = 0": [0, 0, 0, 73, 82, 84, 92, 100, 107, 111, 127, 128, 135, 135, 183, 197, 204, 213, 221, 223, 229, 276, 284, 306, 322, 327, 349, 353, 373, 382, 399, 418, 472, 478, 482, 506, 539, 550, 564, 570, 605, 643, 649, 658, 680, 684, 698, 700], "ζ = 1/4*": [40, 41, 71, 75, 77, 81, 83, 93, 110, 113, 116, 129, 134, 145, 177, 179, 181, 218, 224, 225, 240, 287, 288, 292, 332, 335, 350, 352, 375, 381, 404, 417, 474, 481, 483, 503, 544, 550, 561, 563, 612, 637, 639, 640, 690, 691, 700, 701], "ζ = 1/2": [64, 64, 65, 65, 76, 76, 82, 82, 107, 107, 124, 124, 155, 155, 163, 163, 197, 197, 226, 226, 260, 260, 294, 294, 342, 342, 351, 351, 378, 378, 413, 413, 479, 479, 494, 494, 553, 553, 554, 554, 626, 626, 627, 627, 697, 697, 700, 700]}}, "density_of_states": {"bin_width_cm-1": 40, "percent_of_modes": [0, 8, 12, 9, 6, 7, 4, 5, 7, 5, 4, 0, 7, 8, 1, 6, 4, 7]}, "mean_frequency_cm-1": 336, "mean_frequency_by_element_cm-1": {"Cd": 124, "Ga": 238, "O": 404, "N": 578}, "debye_temperature_of_the_mean_frequency_K": 644, "widest_gap_cm-1": 45, "branch_groups": [{"branches": 28, "range_cm-1": [0, 362], "kinetic_energy_percent": {"Cd": 42, "Ga": 39, "O": 16}}, {"branches": 4, "range_cm-1": [371, 427], "kinetic_energy_percent": {"O": 87}}, {"branches": 16, "range_cm-1": [472, 704], "kinetic_energy_percent": {"N": 68, "O": 25}}], "zero_point_energy_meV_per_atom": 62.5, "vibrational_free_energy_meV_per_atom": {"50 K": 62, "100 K": 60, "200 K": 48, "298 K": 29, "600 K": -67, "1000 K": -249}, "vibrational_entropy_J_per_K_mol_atoms": {"50 K": 2.2, "100 K": 6.7, "200 K": 15.3, "298 K": 22.4, "600 K": 37.5, "1000 K": 49.7}, "isochoric_heat_capacity_J_per_K_mol_atoms": {"50 K": 4.3, "100 K": 9.2, "200 K": 15.8, "298 K": 19.4, "600 K": 23.2, "1000 K": 24.3}, "isochoric_specific_heat_at_298_K_J_per_g_K": 0.366, "mean_on_site_force_constant_N_per_m": {"Cd": 143, "Ga": 301, "O": 167, "N": 292}, "rms_displacement_along_one_axis_at_298_K_Å": {"Cd": 0.091, "Ga": 0.067, "O": 0.088, "N": 0.073}, "rms_displacement_along_one_axis_at_0_K_Å": {"Cd": 0.039, "Ga": 0.036, "O": 0.056, "N": 0.05}, "rms_displacement_by_axis_at_298_K_Å": {"Cd": {"a": 0.093, "b": 0.079, "c": 0.1}, "Ga": {"a": 0.066, "b": 0.069, "c": 0.067}, "O": {"a": 0.089, "b": 0.074, "c": 0.099}, "N": {"a": 0.07, "b": 0.079, "c": 0.07}}}, "ground_state": {"method": "r²SCAN", "program": "dft", "energy_above_hull_meV_per_atom": 51, "magnetic_order": "none"}, "notes_on_the_results": {"notes": ["The zone's boundary is listed only where a wave doubles the cell. The softest mode there has 45% of its kinetic energy on Ga and 41% on Cd, and moves the atoms mostly along a."]}, "run_times": {"this_property": ["r²SCAN single point (16 atoms, 256 k-points): 57 s on 4 vCPUs (AMD EPYC).", "r²SCAN single point, 108 runs: from 16 s (16 atoms, 256 k-points) to 65 s (32 atoms, 128 k-points) on 16 vCPUs (AMD EPYC), summing to 71 min.", "r²SCAN DFPT permittivity and Born charges with their ground state (16 atoms, 120 k-points, 1,188-point k-mesh for the density and further k-points of its own for the field's response): 6.1 min on 16 vCPUs (AMD EPYC).", "phonopy, phonon spectrum and thermal properties from given force constants (16 atoms): 3 s on 4 vCPUs (AMD EPYC).", "phonopy, phonon density of states from given force constants (16 atoms): 2 s on 4 vCPUs (AMD EPYC).", "phonopy, phonon dispersion from given force constants (16 atoms): 2 s on 4 vCPUs (AMD EPYC).", "Together these used 21 vCPU-hours."]}}